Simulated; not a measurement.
{"material": "amorphous SiO₂/largely crystalline HfO₂ with an oxide layer of 75% P and 25% Ga", "family": "dipole layers between amorphous silica and largely crystalline hafnia", "design": {"dopant": "P", "codopant": "Ga", "share": 25}, "added_cations_1e14_per_cm2": {"Ga": 1.81, "P": 5.44}, "method": "Learned potentials made this structure. NEP89 quenched the two films, and PET-MAD relaxed them, and then, with every mass set to 25 u, melted the middle of the stack at 5000 K, held it at 3200 K for 4.5 ps, cooled it to 1400 K in 9 ps and then to 100 K, and relaxed it. r²SCAN at 500 eV (PAW, Γ point, dipole correction) then relaxed it for up to 12 steps, towards 0.12 eV/Å. Atoms tagged 0 stayed where the potentials put them, and those tagged 2 moved as one body. The undoped stacks' and crystalline oxides' values were calculated beforehand in the DFT code, with the same PAW files. A threshold shift is the vacuum step of a blank, which is the same stack with a layer of HfO₂, less this stack's. In trials with P alone, no chain of bonds joined the silica to the hafnia in 3 of 16 cells. The shift of such a cell is that of two separate faces with the oxide between them, and not of a bonded gate stack.", "check_against_measurements": "This method missed its check: for six elements, differences between mean shifts were 0.32 V off, where 0.25 was allowed and predicting no change gives 0.44. That supports a large change's direction, and not its size. The other quantities are unchecked. No measured shift was compared for Ga. No measured shift was compared for P.", "limits": "There is no silicon channel, gate metal or fixed charge, and the layer was put at the interface by hand. The potentials have no explicit long-range electrostatics. PET-MAD's energies favour large dipoles more than r²SCAN's do, so it probably exaggerates differences between layers. The slab's free faces can set its gap. The melt's height is fixed by an assumed volume for each oxide, which the added thickness mostly repeats.", "note": "This is one small glass. Its step scatters from glass to glass by 0.6 to 1.2 V, depending on the layer, so only the mean of many is a prediction. A state's shares are as the DFT code divides it among the atoms, and another division would give other shares.", "zero_of_the_shifts": "The blank only adds HfO₂ to HfO₂, which should shift nothing, yet its vacuum step lies 0.26 ± 0.05 V from that of the stack with no layer, for an unknown cause. So the zero of these shifts is unsure by about that much, and those from the blank were mostly more negative than the measured ones.", "threshold_shift_of_all_cells_V": {"mean": -0.287, "standard_error": 0.1, "cells": 124, "mean_from_the_stack_with_no_layer": -0.021}, "r2SCAN": {"vacuum_step_hafnia_less_silica_eV": -2.343, "slab_gap_eV": 3.698, "highest_filled_state_shares": {"O": 0.95, "Si": 0.0, "Hf": 0.01, "P": 0.04, "Ga": 0.0}, "lowest_empty_state_shares": {"O": 0.39, "Si": 0.0, "Hf": 0.61, "P": 0.0, "Ga": 0.0}, "threshold_shift_V": 1.375, "largest_force_left_eV_per_angstrom": 0.114, "dopants": {"Ga": {"effective_coordination_number": 3.88, "oxygen_bond_angstrom": 1.855, "share_of_its_oxygens_on_Si": 0.25, "share_of_its_oxygens_on_Hf": 0.25}, "P": {"effective_coordination_number": 3.81, "oxygen_bond_angstrom": 1.536, "share_of_its_oxygens_on_Si": 0.09, "share_of_its_oxygens_on_Hf": 0.5}}, "Si_O_Si_bridges": 46, "oxygens_on_one_Si": 4, "O_O_bonds": 0}, "structure_from_the_learned_potentials": {"cell_angstrom": [10.5, 10.5, 30.0], "elements": "O O O Si O O Si O O Si Si Si O O Si Si O Si O Si O Si Si Si O O Si O Si O O O Si Si O O Si O O Si O O Si O O O O O O O O O O Si O Si Si O O Si O O O O O O O O Si O O O O Hf Hf O O O O O O O O Hf Hf O O Hf O O O Hf O O O O Hf Hf O O O O Hf O Hf O O O Hf O Hf Hf O O O O O Hf Hf Hf O O O Hf Hf O O Hf O Hf O O O Hf O Hf O O O O Hf O Hf O P P P O O O O O P O O O O O O O O O O P Ga Ga O P O O", "tags": "01101111001111000100001000001101110101111011110100001100111001111000101021211221222121121211111111222211122221221211122112212211122222112112221111111111111111111111111111", "positions_angstrom": [[9.99, 1.163, 5.358], [6.398, 1.24, 10.614], [4.546, 7.721, 12.754], [6.334, 0.602, 7.148], [10.08, 8.117, 9.277], [8.683, 4.986, 13.094], [9.212, 3.746, 13.964], [6.79, 0.964, 15.235], [8.33, 4.993, 7.851], [7.31, 4.896, 9.115], [10.251, 1.759, 9.237], [5.666, 7.493, 9.698], [8.657, 10.189, 10.839], [8.634, 1.822, 9.394], [10.016, 8.405, 7.739], [2.273, 7.023, 6.968], [2.165, 5.665, 6.07], [7.97, 5.56, 11.778], [5.89, 4.426, 8.434], [10.462, 2.546, 6.148], [2.137, 4.033, 8.14], [7.879, 7.685, 5.925], [3.284, 3.764, 11.831], [8.198, 4.75, 6.234], [9.816, 9.944, 7.238], [5.176, 10.099, 6.596], [4.969, 8.501, 6.818], [7.59, 0.715, 6.13], [5.394, 1.385, 11.847], [6.922, 6.517, 9.37], [8.616, 7.689, 7.363], [4.356, 2.577, 11.601], [0.612, 2.276, 11.986], [10.357, 7.248, 10.595], [2.608, 6.528, 8.493], [7.832, 4.424, 10.563], [9.007, 10.452, 5.913], [1.967, 3.044, 12.479], [2.869, 4.437, 10.437], [7.673, 0.609, 9.882], [0.505, 0.643, 12.07], [3.49, 7.952, 6.374], [4.87, 6.272, 12.069], [8.997, 6.704, 11.268], [0.317, 0.256, 9.579], [4.66, 10.463, 12.115], [8.546, 9.016, 5.161], [9.907, 2.722, 12.953], [6.987, 0.029, 8.513], [0.841, 7.789, 7.018], [8.214, 6.169, 5.391], [1.482, 3.083, 5.787], [4.599, 6.524, 10.477], [5.451, 9.024, 12.305], [6.249, 7.796, 6.08], [5.566, 3.624, 7.036], [2.059, 5.233, 9.321], [6.477, 5.985, 12.236], [0.383, 2.708, 10.412], [2.477, 4.132, 6.555], [10.492, 2.224, 7.73], [6.547, 9.317, 13.42], [6.053, 8.643, 10.81], [0.32, 8.588, 11.469], [3.984, 5.023, 12.624], [5.664, 2.043, 7.348], [4.088, 3.887, 6.407], [4.992, 8.235, 8.407], [10.321, 10.09, 11.013], [6.736, 4.058, 5.987], [0.8, 5.961, 10.178], [9.41, 3.754, 5.804], [3.555, 0.394, 22.825], [9.056, 0.467, 20.705], [2.142, 5.651, 23.31], [5.34, 3.114, 14.928], [2.468, 9.105, 21.222], [8.763, 2.152, 24.789], [8.765, 9.148, 24.791], [7.65, 5.641, 21.137], [1.027, 0.402, 23.024], [6.278, 3.903, 23.025], [0.705, 9.152, 24.836], [6.521, 5.504, 19.341], [10.059, 0.401, 24.417], [2.776, 6.842, 18.954], [3.706, 6.673, 16.601], [2.143, 9.151, 23.31], [2.402, 3.965, 19.424], [8.764, 5.653, 24.792], [10.162, 2.189, 20.962], [9.021, 3.883, 20.742], [7.626, 2.216, 21.179], [10.408, 3.935, 19.102], [0.216, 7.434, 15.255], [4.639, 0.753, 18.854], [3.688, 7.492, 20.775], [6.338, 2.233, 19.481], [8.806, 7.396, 22.832], [3.513, 9.149, 24.783], [8.807, 0.397, 22.834], [0.704, 2.152, 24.838], [0.588, 9.224, 18.718], [4.961, 5.9, 20.632], [1.064, 5.541, 19.622], [6.279, 0.404, 23.024], [3.553, 3.898, 22.826], [1.025, 3.901, 23.022], [4.806, 7.401, 24.412], [0.066, 7.272, 19.21], [7.395, 9.152, 23.317], [2.141, 2.152, 23.309], [7.65, 9.101, 21.152], [5.952, 2.152, 24.838], [4.865, 2.095, 20.959], [7.561, 7.411, 19.222], [10.159, 5.612, 21.059], [4.806, 0.4, 24.41], [10.059, 3.901, 24.416], [1.086, 2.291, 19.384], [2.308, 1.9, 21.018], [1.028, 7.4, 23.024], [6.28, 7.403, 23.026], [3.882, 3.958, 20.698], [4.806, 3.901, 24.411], [5.953, 5.651, 24.839], [5.196, 3.903, 19.185], [6.554, 9.162, 19.272], [5.701, 7.748, 15.659], [7.393, 2.152, 23.316], [3.511, 2.149, 24.78], [3.513, 5.652, 24.781], [0.706, 5.65, 24.836], [10.058, 7.4, 24.416], [7.498, 0.431, 19.387], [9.035, 7.408, 20.706], [3.555, 7.397, 22.825], [4.974, 9.114, 20.558], [10.103, 9.206, 20.593], [8.804, 3.9, 22.834], [7.394, 5.652, 23.318], [5.953, 9.154, 24.838], [3.661, 0.332, 20.732], [2.413, 5.772, 21.215], [6.5, 2.368, 14.472], [7.418, 0.941, 16.76], [5.222, 7.145, 16.941], [6.545, 1.967, 17.471], [9.822, 8.978, 17.18], [10.446, 0.616, 19.03], [6.455, 1.844, 13.015], [2.551, 10.163, 18.942], [2.431, 6.978, 17.436], [7.88, 3.075, 14.637], [5.965, 5.911, 17.386], [2.498, 1.82, 17.889], [6.901, 9.942, 17.032], [8.861, 1.144, 16.74], [1.452, 5.777, 17.237], [9.024, 6.595, 16.732], [7.689, 3.874, 19.212], [10.247, 4.203, 15.105], [3.732, 10.441, 16.581], [3.381, 0.561, 17.851], [6.782, 9.181, 15.188], [0.002, 5.707, 15.966], [5.103, 8.106, 18.128], [9.49, 7.947, 16.079], [1.862, 8.327, 17.214], [8.496, 8.554, 15.118]]}, "structure_after_r2SCAN": {"cell_angstrom": [10.5, 10.5, 30.0], "elements": "O O O Si O O Si O O Si Si Si O O Si Si O Si O Si O Si Si Si O O Si O Si O O O Si Si O O Si O O Si O O Si O O O O O O O O O O Si O Si Si O O Si O O O O O O O O Si O O O O Hf Hf O O O O O O O O Hf Hf O O Hf O O O Hf O O O O Hf Hf O O O O Hf O Hf O O O Hf O Hf Hf O O O O O Hf Hf Hf O O O Hf Hf O O Hf O Hf O O O Hf O Hf O O O O Hf O Hf O P P P O O O O O P O O O O O O O O O O P Ga Ga O P O O", "tags": "01101111001111000100001000001101110101111011110100001100111001111000101021211221222121121211111111222211122221221211122112212211122222112112221111111111111111111111111111", "positions_angstrom": [[9.99, 1.163, 5.358], [6.47, 1.185, 10.69], [4.569, 7.689, 12.783], [6.334, 0.602, 7.148], [10.082, 8.052, 9.269], [8.622, 4.908, 13.139], [9.274, 3.691, 13.959], [7.026, 0.765, 15.286], [8.33, 4.993, 7.851], [7.31, 4.896, 9.115], [10.28, 1.726, 9.226], [5.667, 7.493, 9.7], [8.698, 10.122, 10.806], [8.667, 1.786, 9.414], [10.016, 8.405, 7.739], [2.273, 7.023, 6.968], [2.165, 5.665, 6.07], [7.988, 5.519, 11.792], [5.89, 4.426, 8.434], [10.462, 2.546, 6.148], [2.137, 4.033, 8.14], [7.879, 7.685, 5.925], [3.351, 3.727, 11.811], [8.198, 4.75, 6.234], [9.816, 9.944, 7.238], [5.176, 10.099, 6.596], [4.969, 8.501, 6.818], [7.59, 0.715, 6.13], [5.472, 1.347, 11.923], [6.925, 6.516, 9.38], [8.616, 7.689, 7.363], [4.464, 2.563, 11.647], [0.669, 2.239, 11.949], [10.39, 7.21, 10.598], [2.608, 6.528, 8.493], [7.837, 4.411, 10.559], [9.007, 10.452, 5.913], [2.042, 2.976, 12.437], [2.944, 4.4, 10.415], [7.705, 0.567, 9.883], [0.529, 0.611, 12.051], [3.49, 7.952, 6.374], [4.889, 6.254, 12.07], [9.056, 6.641, 11.31], [0.354, 0.223, 9.559], [4.738, 10.435, 12.232], [8.546, 9.016, 5.161], [9.968, 2.731, 12.893], [6.987, 0.029, 8.513], [0.841, 7.789, 7.018], [8.214, 6.169, 5.391], [1.482, 3.083, 5.787], [4.598, 6.527, 10.486], [5.501, 8.975, 12.346], [6.249, 7.796, 6.08], [5.566, 3.624, 7.036], [2.098, 5.217, 9.325], [6.497, 5.98, 12.227], [0.442, 2.675, 10.382], [2.477, 4.132, 6.555], [10.492, 2.224, 7.73], [6.644, 9.171, 13.442], [6.053, 8.634, 10.825], [0.37, 8.554, 11.447], [4.012, 4.996, 12.626], [5.664, 2.043, 7.348], [4.088, 3.887, 6.407], [4.992, 8.235, 8.407], [10.359, 10.051, 10.99], [6.736, 4.058, 5.987], [0.852, 5.926, 10.209], [9.41, 3.754, 5.804], [3.802, 0.158, 22.857], [9.324, 0.243, 20.742], [2.389, 5.415, 23.342], [5.519, 2.893, 15.155], [2.707, 8.865, 21.253], [9.01, 1.916, 24.822], [9.012, 8.912, 24.823], [7.887, 5.408, 21.173], [1.274, 0.165, 23.057], [6.525, 3.666, 23.057], [0.952, 8.916, 24.869], [6.754, 5.276, 19.377], [10.306, 0.164, 24.449], [3.018, 6.594, 18.971], [3.949, 6.464, 16.624], [2.39, 8.915, 23.342], [2.648, 3.745, 19.458], [9.011, 5.416, 24.824], [10.422, 1.978, 21.004], [9.269, 3.662, 20.772], [7.884, 1.993, 21.217], [10.652, 3.715, 19.138], [0.428, 7.351, 15.267], [4.924, 0.502, 18.901], [3.932, 7.262, 20.8], [6.596, 2.008, 19.52], [9.054, 7.159, 22.865], [3.76, 8.913, 24.815], [9.054, 0.16, 22.866], [0.952, 1.916, 24.87], [0.859, 9.004, 18.759], [5.199, 5.671, 20.672], [1.299, 5.321, 19.654], [6.526, 0.167, 23.057], [3.801, 3.662, 22.859], [1.273, 3.665, 23.054], [5.054, 7.165, 24.444], [0.309, 7.055, 19.252], [7.642, 8.916, 23.35], [2.388, 1.916, 23.342], [7.9, 8.865, 21.189], [6.2, 1.915, 24.87], [5.119, 1.861, 21.0], [7.797, 7.185, 19.26], [10.402, 5.389, 21.097], [5.053, 0.164, 24.442], [10.306, 3.664, 24.448], [1.338, 2.075, 19.417], [2.563, 1.672, 21.049], [1.275, 7.164, 23.056], [6.527, 7.166, 23.059], [4.122, 3.724, 20.731], [5.054, 3.665, 24.443], [6.2, 5.415, 24.871], [5.444, 3.674, 19.239], [6.796, 8.944, 19.289], [5.977, 7.537, 15.713], [7.64, 1.916, 23.349], [3.759, 1.913, 24.812], [3.761, 5.416, 24.814], [0.954, 5.414, 24.869], [10.306, 7.164, 24.448], [7.756, 0.204, 19.448], [9.274, 7.19, 20.738], [3.803, 7.161, 22.857], [5.223, 8.879, 20.602], [10.35, 8.979, 20.636], [9.051, 3.663, 22.866], [7.641, 5.416, 23.351], [6.2, 8.917, 24.87], [3.917, 0.095, 20.765], [2.649, 5.547, 21.245], [6.661, 2.203, 14.587], [7.662, 0.718, 16.81], [5.467, 6.919, 16.973], [6.804, 1.751, 17.526], [10.076, 8.826, 17.246], [10.723, 0.39, 19.09], [6.529, 1.763, 13.113], [2.845, 9.902, 18.979], [2.666, 6.758, 17.455], [8.038, 2.918, 14.706], [6.19, 5.672, 17.42], [2.779, 1.571, 17.962], [7.121, 9.732, 17.097], [9.104, 0.921, 16.803], [1.665, 5.589, 17.221], [9.218, 6.508, 16.718], [7.935, 3.659, 19.244], [10.346, 4.147, 15.068], [4.024, 10.228, 16.613], [3.667, 0.318, 17.893], [6.968, 9.03, 15.188], [0.196, 5.615, 15.947], [5.341, 7.862, 18.181], [9.711, 7.862, 16.095], [2.123, 8.12, 17.249], [8.724, 8.523, 15.163]]}, "run_times": ["melt and quench of 2 cells with the learned potential PET-MAD, 64 runs (170 atoms): 2,056 to 5,456 s each on 4 vCPUs (AMD EPYC, Intel Xeon).", "r²SCAN relaxation, 127 runs (170 atoms): 117 to 1,226 s each on 16 vCPUs (AMD EPYC, Intel Xeon).", "HSE06 single point, 4 runs (170 atoms): 515 to 1,251 s each on 16 vCPUs (AMD EPYC, Intel Xeon)."]}